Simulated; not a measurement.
{"formula": "Zr2CoAl3", "space_group": "P6_3/mmc", "property": "magnetocrystalline anisotropy and orbital moments", "method": {"name": "r²SCAN with spin–orbit coupling, in the projected form, by second variation, summed by tetrahedra", "program": "dft", "known_error": "On 20 ferromagnetic metals in our tests, given their measured structures and orders, it had the measured easy direction for 16 and the anisotropy constant within a factor of two for 10, but another order can reverse its sign. r²SCAN has no unique form for spins that can tilt. On 60 random magnets with small cells, in the DFT code but with smearing, older PAW data and coarser k-meshes, the spin–orbit part in its multicollinear form, which we trust less, differed from the projected form's by a median of 21%, and had the other sign for 6. In the projected form, second variation came within 10% of self-consistent runs for 56 of the 58 of those that had both."}, "notes": ["The anisotropy field is 2K/M, the magnetic hardness is √(K/μ₀M²), and the bound on the energy product is for a coercivity as large as that field.", "The anisotropy is for 0 K, and includes the dipolar energy. We haven't tested the orbital moments against measurements.", "The remaining notes are on the crystal's structure and ground state.", "r²SCAN puts the magnetic metals Cr, Fe and Co too low in energy beside many of their compounds, so one that has been made can seem unstable, most of all where that element is among its competing phases.", "r²SCAN can give a metal moments that are too large, or that the real one lacks, and can choose the wrong order."], "caution": "The crystal's structure or ground state is in some doubt; see the notes after the results.", "values": {"anisotropy_constant_MJ_per_m3": 0.067, "anisotropy_energy_meV_per_magnetic_atom": 0.042, "easy_axis": "c", "direction_is_clear_of_the_k_point_error": true, "anisotropy_field_T": 0.56, "magnetic_hardness_parameter": 0.96, "bound_on_the_energy_product_kJ_per_m3": 18, "spin_magnetisation_T": 0.3, "orbital_moments_μB": {"spins along c": {"Zr": -0.006, "Co": 0.077}, "spins along a": {"Zr": -0.013, "Co": 0.068}}}, "structure": {"cell": {"a": 5.264, "c": 8.305}, "sites": [["Zr", "4f", "1/3", "2/3", 0.0623], ["Co", "2a", 0, 0, 0], ["Al", "6h", 0.834, 0.668, 0.25]], "relaxed_in": "r²SCAN", "starting_structure": "a calculated one from the Alexandria database"}, "ground_state": {"method": "r²SCAN", "program": "dft", "energy_above_hull_meV_per_atom": 3, "magnetic_order": "ferromagnetic"}, "notes_on_the_results": {"notes": ["Spin–orbit coupling is added to the collinear state by second variation. In r²SCAN the spin moments within atomic spheres are Zr 0.46, Co 1.26 μB. The magnetic atoms are taken to be those of Co.", "The easy axis is c. Spins at right angles to it, along a, cost 0.042 meV per magnetic atom more, so K = 0.067 MJ/m³, to within about 0.009 from the k-points and how they are summed.", "In meV per magnetic atom, the energy along a less that along c is made of +0.055 from spin–orbit coupling in second variation with smearing, −0.006 from removing the smearing and −0.007 from the dipolar fields between the atoms (without a sample's shape). Half the change in each element's spin–orbit energy is Zr −0.012, Co +0.062, Al +0.004. That splits what two elements cause together equally between them, and would add up to the first part if second order were exact.", "Orbital moments are means over a site's atoms, projected on orthogonalised (Löwdin) atomic orbitals, in second variation, and positive where parallel to the atom's spin.", "The dipolar part is summed over the spin density of the run without spin–orbit coupling. It leaves out each atom's field on itself, taking an atom to be all the points that lie nearest to it.", "In its projected form, r²SCAN sees the spin density only along the direction that is being tested, so a tilt of the spins away from that direction has no exchange field.", "The finest k-mesh has 1,960 points. The directions' energies are summed on it by tetrahedra, which have no smearing but converge more slowly with the k-mesh. The density, the spin and orbital moments and the elements' shares have a Gaussian smearing of 0.1 eV. The PAW data and the cutoff, of 561 eV, are the defaults of the DFT code.", "The remaining notes are on the crystal's structure and ground state.", "Learned potentials relaxed some other structures of this formula and put them higher, and DFT didn't calculate them, so one may still be lower."]}, "run_times": {"this_property": ["r²SCAN single point (12 atoms, 245 k-points, spin-polarised): 35 s on 4 vCPUs (Intel Xeon).", "NumPy and SciPy, dipolar sum over the spin density: 9 s on 4 vCPUs (Intel Xeon).", "r²SCAN single point with force-theorem magnetic anisotropy, continued from the converged state (12 atoms, 245 k-points, 1,960-point k-mesh for the non-self-consistent bands, spin-polarised): 2.8 min on 4 vCPUs (Intel Xeon).", "Together these used 14 vCPU-minutes."]}}